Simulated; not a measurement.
{"formula": "Ce3GaS6", "space_group": "Cmc2_1", "property": "Bader charges", "method": {"name": "r²SCAN, with Bader's analysis of the density", "program": "our DFT code", "known_error": "In our tests on over 100 crystals, our DFT code's and VASP's mean charges of an element differed by 0.01 e in the median, and by about 0.3 e at most, in perchlorates, where our DFT code's match a calculation with all the electrons."}, "notes": ["Sites are numbered by element in the order of the structure's list, and are given only where an element's atoms differ by 0.05 e or more.", "A Bader charge is not an oxidation state: in a salt it's usually smaller, and in an alloy it also counts how the atoms share the space.", "Our own script averages the atoms' charges, and gives any maximum of the density on a bond between two like atoms of a non-metal or metalloid to those atoms.", "The remaining notes are on the crystal's structure and ground state.", "r²SCAN leaves the 4f electron of trivalent Ce at the Fermi level, which can make an insulator a metal. A partly filled 4f shell has several states in r²SCAN, and a calculation can end in one that is up to 0.1 eV per atom above the lowest.", "Beside the open 4f shell of trivalent Ce, Eu or Yb, the gap in r²SCAN usually opens at the 4f levels, and was 4 to 8 times too narrow in our tests on five oxides.", "r²SCAN can choose the wrong magnetic order, or give one to a crystal that really has none."], "caution": "Some of these results are doubtful; see the notes after them.", "values": {"mean_charges_e": null}, "structure": {"cell": {"a": 11.073, "b": 13.827, "c": 6.675}, "sites": [["Ce", "4a", 0, 0.1037, 0], ["Ce", "8b", 0.1859, 0.3985, 0.0684], ["Ga", "4a", 0, 0.3037, 0.6151], ["S", "4a", 0, 0.2844, 0.2765], ["S", "4a", 0, 0.4582, 0.7471], ["S", "8b", 0.1607, 0.0221, 0.2857], ["S", "8b", 0.1613, 0.2376, 0.779]], "relaxed_in": "r²SCAN", "starting_structure": "a calculated one from the Alexandria database"}, "ground_state": {"method": "r²SCAN", "program": "our DFT code", "energy_above_hull_meV_per_atom": 0, "magnetic_order": "ferromagnetic", "kind_of_order_is_decided_in_this_method": false}, "notes_on_the_results": {"notes": ["A run for this analysis departs from the ground state's: a moment differs by 1.96 μB. So one of the two isn't converged, or they are in different states. For that reason its figures, which follow, don't count as the crystal's values.", "Bader charges, in e, as each element's mean: Ce +1.92, Ga +1.32 and S −1.18.", "Where an element's atoms differ, their charges by site are: S1 −1.15, S2 −1.18, S3 −1.22 and S4 −1.15.", "The atoms' regions have mean volumes, in Å³, of: Ce 20.6, Ga 13.0 and S 30.1.", "The remaining notes are on the crystal's structure and ground state.", "The magnetic order is undecided, since the lowest states are too close to rank with confidence."]}, "run_times": {"this_property": ["Our DFT code, r²SCAN single point with Bader charges, with its SCF unconverged (20 atoms, 96 k-points, spin-polarised): 6.6 min on 16 vCPUs (Intel Xeon).", "Our DFT code, r²SCAN single point with Bader charges (20 atoms, 96 k-points, spin-polarised): 12 min on 16 vCPUs (Intel Xeon).", "Together these used 4.9 vCPU-hours."]}}